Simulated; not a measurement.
{"formula": "Gd2Sc2Ga2O", "space_group": "I4/mmm", "property": "Mössbauer parameters", "of": {"nucleus": "155Gd"}, "method": {"name": "r²SCAN", "program": "dft", "known_error": "In our tests its isomer shifts missed 17 measured ones by 0.02 mm/s on average, of a range of 0.7."}, "notes": ["The parameters are for atoms at rest. Velocities are for the γ ray of 86.5 keV. The coupling is eQVzz, for the ground level's tabulated quadrupole moment Q of +1270 mb (Stone, IAEA, INDC(NDS)-0833, 2021).", "The isomer shift is against a source in SmPd₃, from the density at the nucleus by a straight line that is fitted to the measured shifts of 17 sites. Thirteen of those sites are in closely related silicides, and none is in an oxide. In our tests on three metals, Vzz was 0.4 to 1.6 times the measured one.", "Spin–orbit coupling is left out, which can move the gradients at and beside Gd. In our tests it moved some heavy elements' by next to nothing, and Bi's in Bi₂Se₃ by over half.", "The gradients are those of the magnetic state, whose order, uneven filling of the orbitals or slight distortion can give a site a gradient or an asymmetry that the structure's symmetry forbids.", "The remaining notes are on the crystal's structure and ground state.", "r²SCAN can choose the wrong magnetic order in a metal."], "caution": "The crystal's structure or ground state is in some doubt; see the notes after the results.", "structure": {"cell": {"a": 4.31, "c": 15.491}, "sites": [["Gd", "4e", 0, 0, 0.1708], ["Sc", "4c", 0, 0.5, 0], ["Ga", "4e", 0, 0, 0.3725], ["O", "2a", 0, 0, 0]], "relaxed_in": "r²SCAN", "starting_structure": "a guess, made by putting other elements into another crystal's structure, and relaxing or resizing it with learned potentials"}, "values": {"sites": {"Gd": {"isomer_shift_mm_per_s": 0.44, "quadrupole_coupling_mm_per_s": 2.75, "Vzz_1e21_V_per_m2": 6.24, "asymmetry": 0, "Vzz_axis": "along c (towards a neighbouring O)"}}}, "ground_state": {"method": "r²SCAN", "program": "dft", "energy_above_hull_meV_per_atom": 0, "magnetic_order": "antiferromagnetic", "kind_of_order_is_decided_in_this_method": false}, "notes_on_the_results": {"notes": ["No hyperfine field is given, since in our tests at Eu and Gd its contact part was 3 to 8 times the whole measured field.", "The remaining notes are on the crystal's structure and ground state.", "The magnetic order is undecided, since the lowest states are too close to rank with confidence."]}, "run_times": {"this_property": ["r²SCAN single point with electric field gradients, 2 runs (14 atoms, spin-polarised): 35 s (324 k-points) and 41 s (726 k-points) on 16 vCPUs (Intel Xeon)."]}}